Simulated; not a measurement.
{"formula": "Hg2ZnS3", "space_group": "P3m1", "property": "electronic permittivity and Born charges", "method": {"name": "HSE06 perturbation theory, with the ions held, on the structure from r²SCAN", "program": "dft", "known_error": "In our tests of HSE06 on 19 crystals without moments, the electronic permittivity was typically 2% from the measured one, and at worst 35% too low."}, "notes": ["The indices and the reflectance, at normal incidence, hold well below the gap and above the vibrations, and the polarisability is by Clausius and Mossotti's relation. A single permittivity is a mean over directions, and the single index and the reflectance follow from the mean electronic permittivity. The principal indices are listed lowest first, and the birefringence is their spread.", "Tensors have x along a and y in the plane of a and b, and a Born tensor is that of the atom at its site's listed position, with a row for each direction of the field. An element's sites are numbered in the structure's order.", "The structure's stability wasn't tested in HSE06.", "The values leave out spin–orbit coupling."], "caution": "Some of these results are doubtful; see the notes after them.", "values": {"electronic_permittivity": 6.92, "refractive_index": 2.63, "principal_refractive_indices": [2.613, 2.613, 2.663], "birefringence": 0.051, "reflectance_below_the_gap": 0.202, "electronic_polarisability_Å3_per_formula_unit": 22.6, "electronic_permittivity_tensor": [[6.83, 0, 0], [0, 6.83, 0], [0, 0, 7.09]], "born_charges_e": [{"site": "Hg1", "mean": 2.68, "tensor": [[2.67, 0, 0], [0, 2.67, 0], [0, 0, 2.7]]}, {"site": "Hg2", "mean": 2.65, "tensor": [[2.68, 0, 0], [0, 2.68, 0], [0, 0, 2.58]]}, {"site": "Zn", "mean": 2.25, "tensor": [[2.16, 0, 0], [0, 2.16, 0], [0, 0, 2.43]]}, {"site": "S1", "mean": -2.59, "tensor": [[-2.62, 0, 0], [0, -2.62, 0], [0, 0, -2.54]]}, {"site": "S2", "mean": -2.35, "tensor": [[-2.3, 0, 0], [0, -2.3, 0], [0, 0, -2.44]]}, {"site": "S3", "mean": -2.64, "tensor": [[-2.6, 0, 0], [0, -2.6, 0], [0, 0, -2.72]]}]}, "structure": {"cell": {"a": 4.041, "c": 10.07}, "sites": [["Hg", "1a", 0, 0, 0], ["Hg", "1b", "1/3", "2/3", 0.3522], ["Zn", "1c", "2/3", "1/3", 0.67], ["S", "1a", 0, 0, 0.2503], ["S", "1b", "1/3", "2/3", 0.6041], ["S", "1c", "2/3", "1/3", 0.9]], "relaxed_in": "r²SCAN", "starting_structure": "a calculated one from the Alexandria database"}, "ground_state": {"method": "r²SCAN", "program": "dft", "energy_above_hull_meV_per_atom": 55, "magnetic_order": "none"}, "notes_on_the_results": {"notes": ["Those differ slightly, which adds to the error of any difference between the runs, and can by itself fail a check.", "The field's first k-mesh was too coarse, so HSE06's response is from a finer one.", "Where the gap without exact exchange is narrow or closed, as it is here, HSE06's electronic permittivity can be far off.", "The remaining notes are on the crystal's structure and ground state.", "In r²SCAN, a gap as narrow as this crystal's is often half the real one, or less."]}, "run_times": {"this_property": ["HSE06 single point (6 atoms, 72 k-points): 14 s on 16 vCPUs (AMD EPYC).", "HSE06 DFPT permittivity and Born charges with their ground state (6 atoms, 72 k-points): 4.6 min on 16 vCPUs (AMD EPYC).", "HSE06 DFPT permittivity and Born charges with their ground state (6 atoms, 243 k-points, further k-points of its own for the field's response): 13 min on 32 vCPUs (AMD EPYC).", "Together these used 8.3 vCPU-hours."]}}